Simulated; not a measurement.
{"formula": "KH3Se2O8", "space_group": "P2_1/c", "property": "point defect", "of": {"defect": "O vacancy", "site_is_one_of": [["O", "4e", 0.0485, 0.62, 0.7645], ["O", "4e", 0.0697, 0.1095, 0.278], ["O", "4e", 0.192, 0.0041, 0.649], ["O", "4e", 0.1933, 0.4964, 0.4625], ["O", "4e", 0.2497, 0.7098, 0.5442], ["O", "4e", 0.3782, 0.2206, 0.8802], ["O", "4e", 0.3975, 0.6345, 0.9066], ["O", "4e", 0.46, 0.626, 0.2347]]}, "method": {"name": "HSE06 supercell at one k-point, with the atoms held where r²SCAN left them after a search in PBEsol, and corrected for its size", "program": "VASP 6.6.1, with our DFT code for the band gap and the permittivities, and pydefect 0.10.1 for the correction", "known_error": "Seven anion vacancies' levels were 0.5 eV from measured ones on average."}, "notes": ["The remaining notes are on the crystal's structure and ground state.", "The gap in r²SCAN is typically 20 to 30% too narrow, by our tests."], "caution": "Some of these results are doubtful; see the notes after them.", "structure": {"cell": {"a": 7.87, "b": 11.998, "c": 8.688, "beta": 111.07}, "sites": [["K", "4e", 0.1343, 0.2473, 0.0471], ["H", "4e", 0.2288, 0.5744, 0.4996], ["H", "4e", 0.2602, 0.6254, 0.8465], ["H", "4e", 0.3504, 0.571, 0.2029], ["Se", "4e", 0.0564, 0.4996, 0.2549], ["Se", "4e", 0.4315, 0.7163, 0.0763], ["O", "4e", 0.0485, 0.62, 0.7645], ["O", "4e", 0.0697, 0.1095, 0.278], ["O", "4e", 0.192, 0.0041, 0.649], ["O", "4e", 0.1933, 0.4964, 0.4625], ["O", "4e", 0.2497, 0.7098, 0.5442], ["O", "4e", 0.3782, 0.2206, 0.8802], ["O", "4e", 0.3975, 0.6345, 0.9066], ["O", "4e", 0.46, 0.626, 0.2347]], "relaxed_in": "r²SCAN", "starting_structure": "a measured one from the Crystallography Open Database"}, "values": {"stable_charges": null, "transition_levels": null}, "ground_state": {"method": "r²SCAN", "program": "our DFT code", "energy_above_hull_meV_per_atom": 2, "magnetic_order": "none"}, "notes_on_the_results": {"notes": ["Charges from +2 to 0 were calculated, in a supercell of 112 atoms whose images lie 9.4 Å apart. There, at one mean-value k-point, away from Γ, VASP relaxed six defect structures with PBEsol, and then, with r²SCAN, the best at each charge that the defect held. A relaxation stops, often at its first step in the second functional, once it is predicted to gain under 4 meV more in the first or 8 meV in the second, and that gain is counted. One that runs out of steps may have up to 50 meV left. The size correction (after Kumagai and Oba) uses a static permittivity of 4.6 to 5.8 by axis. Of the eight sites that O has, only three were calculated.", "VASP then ran HSE06 on two of the defect's structures and on the perfect cell, with the atoms held. Those are the states that were stable in r²SCAN or might become so, and the hybrid hasn't tested any other charge. The valence-band top is the perfect cell's highest level, moved by r²SCAN's step from its k-point to the true top, and the gap of 5.8 eV is HSE06's by our DFT code.", "Its levels in HSE06 aren't settled, since not every run finished soundly.", "Counting from the valence-band top, the study from r²SCAN's energies, in the same gap, has no level in the gap.", "These further numbers aren't settled. HSE06 has only a state at a charge of 0, and so no level."]}, "run_times": {"this_property": ["Our DFT code, r²SCAN single point (56 atoms, 12 k-points): 16 s on 16 vCPUs (Intel Xeon).", "Our DFT code, HSE06 single point with band energies (56 atoms, 8 k-points, bands at 1 k-point): 4.1 min on 32 vCPUs (Intel Xeon).", "Our DFT code, r²SCAN single point with band energies (56 atoms, 24 k-points, bands at 4 k-points): 23 s on 16 vCPUs (Intel Xeon).", "Our DFT code, r²SCAN DFPT Γ-point phonons, permittivity and Born charges with their ground state (56 atoms, 12 k-points, further k-points of its own for the field's response): 4.4 min on 16 vCPUs (Intel Xeon).", "pydefect, finite-size charge corrections, 4 runs: 2 to 4 s each on 4 vCPUs (AMD EPYC), summing to 10 s.", "Its runs, timed or not, include those on the perfect crystal, and the semilocal search for the defect's structures."]}}